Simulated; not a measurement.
{"formula": "TiP2O6F2", "space_group": "P-3m1", "property": "large polarons", "method": {"name": "r²SCAN+rVV10, by Fröhlich's model and Feynman's solution of it, from the band masses, the Born charges and the vibrations at Γ, with the response to a field in r²SCAN", "program": "dft", "known_error": "In our tests on six simple semiconductors and halides, the electrons' coupling lay within 20% of the value that follows from measurements in five (listed by Devreese, arXiv:cond-mat/0004497) and was half of it in CuCl (whose measured phonon we took from memory), and holes, edges of d or f bands and compounds of Pb, Bi or Po weren't tested."}, "notes": ["Masses are in electron masses, at the polar phonons' energy from each band edge, and α is the Fröhlich coupling. The model leaves out short-range forces, which can trap a carrier whatever its α.", "The remaining notes are on the crystal's structure and ground state.", "The gap in r²SCAN+rVV10 is typically 20 to 30% too narrow, by our tests."], "caution": "Some of these results are doubtful; see the notes after them.", "values": {"electron_frohlich_coupling": null, "electron_polaron_binding_meV": null, "electron_polaron_mass_m_e": null, "hole_frohlich_coupling": null, "hole_polaron_binding_meV": null, "hole_polaron_mass_m_e": null, "mean_longitudinal_polar_phonon_meV": null}, "structure": {"cell": {"a": 5.239, "c": 5.781}, "sites": [["Ti", "1a", 0, 0, 0], ["P", "2d", "1/3", "2/3", 0.2616], ["O", "6i", 0.173, 0.827, 0.1934], ["F", "2d", "1/3", "2/3", 0.5293]], "relaxed_in": "r²SCAN+rVV10", "starting_structure": "a calculated one, made by putting other elements into a structure from the Materials Project or the Crystallography Open Database and relaxing it with the learned potential PET-OMat"}, "ground_state": {"method": "r²SCAN+rVV10", "program": "dft", "energy_above_hull_meV_per_atom": 0, "magnetic_order": "none"}, "notes_on_the_results": {"notes": ["A vibration at Γ is imaginary, at 45i cm⁻¹, so the crystal would distort. That vibration's kinetic energy is 100% O.", "ε∞ is 3.19. What follows is for the undistorted crystal, and leaves out any vibration that stays imaginary with the long wave's own field. By the others, 1/ε∞ − 1/ε₀, as a mean over directions, is 0.215. The longitudinal polar modes that screen most lie between 49 and 160 meV. One mean stands for them only roughly. Of all this, only ε∞ counts as a value.", "Electrons, at Γ: the conductivity mass is 1.6, and α uses ⟨√m⟩² = 2.0. Summed over the polar modes, α is 3.84, and with a mean phonon of 88 meV the length √(ħ/2mω) is 4.7 Å. The polaron is bound by 357 meV, and its mass is 5.7. With the band's anisotropy, the coupling is taken to add to the polaron's mass as α = 4.77 would in a round band. By direction and band, the masses run from about 1.1 to 8.3 or more, so one mass stands for them only roughly. So heavy a carrier, with so short a length, may really be a small polaron, which this model doesn't describe. None of these numbers for the electrons counts as a value, since the crystal would distort.", "Holes, at Γ: the conductivity mass is 2.0, and α uses ⟨√m⟩² = 2.6. Summed over the polar modes, α is 4.38, and with a mean phonon of 88 meV the length √(ħ/2mω) is 4.1 Å. The polaron is bound by 411 meV, and its mass is 13. With the band's anisotropy, the coupling is taken to add to the polaron's mass as α = 5.84 would in a round band. By direction and band, the masses run from about 1.4 to 19 or more, so one mass stands for them only roughly. The polaron's mass is unsure, since at so strong a coupling it rises steeply with any error in α, and the carrier may trap itself. None of these numbers for the holes counts as a value, since the crystal would distort."]}, "run_times": {"this_property": ["r²SCAN+rVV10 finite-difference Γ-point phonons with their ground state (11 atoms, 5×5×5 k-mesh): 1.8 min on 16 vCPUs (AMD EPYC).", "r²SCAN DFPT permittivity and Born charges with their ground state (11 atoms, 5×5×5 k-mesh, 6×6×6 k-mesh for the field's response in a reduced basis): 35 s on 16 vCPUs (AMD EPYC).", "r²SCAN+rVV10 single point with band energies (11 atoms, 100 k-points, bands at 56 k-points): 7 s on 4 vCPUs (AMD EPYC).", "Together these used 39 vCPU-minutes."]}}